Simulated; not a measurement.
{"formula": "Ce3Th2O9", "space_group": "Cm", "property": "electric field gradients and quadrupole couplings", "method": {"name": "r²SCAN+U (U = 1 eV on Ce)", "program": "dft", "known_error": "In our tests on 74 crystals, none a known magnet or with a U, 83 quadrupole couplings lay typically 10% from the measured ones, but small ones can be far off, and in four salts with nearly degenerate d orbitals Fe's Mössbauer splittings were mostly 1.6 to 3 times too large."}, "notes": ["The gradients are for atoms at rest. Vzz is the tensor's principal value of largest size. A coupling is the size of eQVzz/h, for the isotope's tabulated quadrupole moment Q (Stone, IAEA, INDC(NDS)-0833, 2021). A site's number counts its element's sites in the structure's order.", "Spin–orbit coupling is left out, which can move the gradients at and beside Ce and Th. In our tests it moved some heavy elements' by next to nothing, and Bi's in Bi₂Se₃ by over half.", "We haven't compared a gradient at Th1 and Th2 with measurement, so the known error doesn't cover it.", "The gradients are those of the magnetic state, whose order, uneven filling of the orbitals or slight distortion can give a site a gradient or an asymmetry that the structure's symmetry forbids. Where it makes a site's atoms differ, the largest is given. An NQR line leaves out the hyperfine field of that order, which would split it.", "The remaining notes are on the crystal's structure and ground state.", "r²SCAN+U can choose the wrong magnetic order, or give one to a crystal that really has none."], "caution": "Some of these results are doubtful; see the notes after them.", "structure": {"cell": {"a": 13.145, "b": 3.923, "c": 9.675, "beta": 119.54}, "sites": [["Ce", "2a", 0, 0, 0], ["Ce", "2a", 0.1716, 0, 0.779], ["Ce", "2a", 0.3843, 0, 0.5653], ["Th", "2a", 0.5953, 0, 0.3941], ["Th", "2a", 0.7941, 0, 0.1774], ["O", "2a", 0.0002, 0, 0.2475], ["O", "2a", 0.1925, 0, 0.0347], ["O", "2a", 0.2015, 0, 0.5549], ["O", "2a", 0.3916, 0, 0.3263], ["O", "2a", 0.5792, 0, 0.1153], ["O", "2a", 0.5808, 0, 0.6307], ["O", "2a", 0.7827, 0, 0.4146], ["O", "2a", 0.8029, 0, 0.9275], ["O", "2a", 0.9717, 0, 0.7439]], "relaxed_in": "r²SCAN+U (U = 1 eV on Ce)", "starting_structure": "a calculated one from the Alexandria database"}, "values": {"sites": {"Ce1": {"Vzz_1e21_V_per_m2": null}, "Ce2": {"Vzz_1e21_V_per_m2": null}, "Ce3": {"Vzz_1e21_V_per_m2": null}, "Th1": {"Vzz_1e21_V_per_m2": 12.6, "asymmetry": 0.68, "isotope": "229Th", "quadrupole_coupling_size_MHz": 944, "highest_NQR_line_MHz": 263}, "Th2": {"Vzz_1e21_V_per_m2": 17.1, "asymmetry": 0.69, "isotope": "229Th", "quadrupole_coupling_size_MHz": 1286, "highest_NQR_line_MHz": 358}, "O1": {"Vzz_1e21_V_per_m2": -0.94, "asymmetry": 0.29, "Vzz_axis": "along b", "isotope": "17O", "quadrupole_coupling_size_MHz": 0.581, "highest_NQR_line_MHz": 0.172}, "O2": {"Vzz_1e21_V_per_m2": 0.21, "asymmetry": 0.64, "Vzz_axis": "at 42° to its shortest bond (to Ce)", "isotope": "17O", "quadrupole_coupling_size_MHz": 0.132, "highest_NQR_line_MHz": 0.037}, "O3": {"Vzz_1e21_V_per_m2": 1.09, "asymmetry": 0.55, "Vzz_axis": "at 64° to its shortest bond (to Ce)", "isotope": "17O", "quadrupole_coupling_size_MHz": 0.673, "highest_NQR_line_MHz": 0.192}, "O4": {"Vzz_1e21_V_per_m2": 0.64, "asymmetry": 0.25, "Vzz_axis": "along c (towards a neighbouring Ce)", "isotope": "17O", "quadrupole_coupling_size_MHz": 0.396, "highest_NQR_line_MHz": 0.117}, "O5": {"Vzz_1e21_V_per_m2": -0.79, "asymmetry": 0.47, "Vzz_axis": "along b", "isotope": "17O", "quadrupole_coupling_size_MHz": 0.491, "highest_NQR_line_MHz": 0.142}, "O6": {"Vzz_1e21_V_per_m2": -0.99, "asymmetry": 0.68, "Vzz_axis": "towards a neighbouring Ce", "isotope": "17O", "quadrupole_coupling_size_MHz": 0.613, "highest_NQR_line_MHz": 0.171}, "O7": {"Vzz_1e21_V_per_m2": -0.92, "asymmetry": 0.87, "Vzz_axis": "towards a neighbouring Th", "isotope": "17O", "quadrupole_coupling_size_MHz": 0.568, "highest_NQR_line_MHz": 0.154}, "O8": {"Vzz_1e21_V_per_m2": 1.46, "asymmetry": 0.35, "Vzz_axis": "along b", "isotope": "17O", "quadrupole_coupling_size_MHz": 0.906, "highest_NQR_line_MHz": 0.266}, "O9": {"Vzz_1e21_V_per_m2": -1.3, "asymmetry": 0.7, "Vzz_axis": "at 30° to its shortest bond (to Ce)", "isotope": "17O", "quadrupole_coupling_size_MHz": 0.806, "highest_NQR_line_MHz": 0.224}}}, "ground_state": {"method": "r²SCAN+U", "program": "dft", "energy_above_hull_meV_per_atom": 19, "magnetic_order": "ferromagnetic", "kind_of_order_is_decided_in_this_method": false}, "notes_on_the_results": {"notes": ["In 10²¹ V/m², Vzz comes out as +7.82 (asymmetry 0.28) at Ce1, +14.5 (asymmetry 0.63) at Ce2 and +12.2 (asymmetry 0.86) at Ce3. That isn't given as a value, since the f shell may be partly filled, and this calculation can't be relied on for which of its orbitals are filled.", "By Löwdin's projections, O3's p orbital along the axis of Vzz holds 1.63 electrons, and the two across it 1.64 each on average; O8's p orbital along the axis of Vzz holds 1.64 electrons, and the two across it 1.64 each on average; O9's p orbital along the axis of Vzz holds 1.64 electrons, and the two across it 1.64 each on average. These counts move charge from anions to cations, so they compare only between sites with like neighbours, and to about 0.03 electron. In our tests an imbalance of under 0.2 electron followed the gradient poorly.", "At Th1 and Th2, a coarser mesh of k-points may change the gradient by up to a quarter, or by 0.04 × 10²¹ V/m² where it is small.", "Where the asymmetry is near 1, Vzz's sign and axis say little.", "The remaining notes are on the crystal's structure and ground state.", "One compound that might be among its lowest competing phases, Ce₁₆O₂₇ (from the Materials Project, space group P1, with 86 atoms in its primitive cell), went uncalculated, so the energy above the hull may be too low.", "Learned potentials relaxed some other structures of this formula and put them higher, and DFT didn't calculate them, so one may still be lower.", "The magnetic order is undecided, since the lowest states are too close to rank with confidence.", "The electrons with a U may settle in several states, and this is the lowest that a search found in this cell.", "The crystal comes out as a metal with its U, which suits insulators: a U favours moments, and an order of charges or orbitals that would open a gap can be missed."]}, "run_times": {"this_property": ["r²SCAN+U single point with electric field gradients, 2 runs (14 atoms, spin-polarised): 5.6 min (432 k-points) and 9.8 min (864 k-points) on 16 vCPUs (Intel Xeon).", "r²SCAN+U single point (14 atoms, 432 k-points, spin-polarised): 6.1 min on 16 vCPUs (Intel Xeon).", "Together these used 5.7 vCPU-hours."]}}